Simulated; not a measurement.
{"formula": "Lu2Ti2O7", "space_group": "Fd-3m", "property": "Bader charges", "method": {"name": "r²SCAN, with Bader's analysis of the density", "program": "our DFT code", "known_error": "In our tests on over 100 crystals, our DFT code's and VASP's mean charges of an element differed by 0.01 e in the median, and by about 0.3 e at most, in perchlorates, where our DFT code's match a calculation with all the electrons."}, "notes": ["Sites are numbered by element in the order of the structure's list, and are given only where an element's atoms differ by 0.05 e or more.", "A Bader charge is not an oxidation state: in a salt it's usually smaller, and in an alloy it also counts how the atoms share the space.", "Our own script averages the atoms' charges, and gives any maximum of the density on a bond between two like atoms of a non-metal or metalloid to those atoms.", "The remaining notes are on the crystal's structure and ground state.", "A real form can lie above another if it is made at high pressure or temperature. DFT can also misrank two forms, as r²SCAN puts rutile above anatase, and hcp Co above bcc.", "In a wide-gap oxide of Ti, V, Nb, Ta, Mo or W, the gap in r²SCAN is typically 0 to 15% below the measured edge of absorption, by our tests."], "values": {"mean_charges_e": {"Lu": 2.25, "Ti": 2.39, "O": -1.33}, "charges_of_unlike_sites_e": {"O1": -1.44, "O2": -1.31}, "mean_basin_volumes_Å3": {"Lu": 11.7, "Ti": 6.7, "O": 12.6}}, "structure": {"origin_choice": 2, "cell": {"a": 9.999}, "sites": [["Lu", "16c", 0, 0, 0], ["Ti", "16d", 0.5, 0.5, 0.5], ["O", "8a", 0.125, 0.125, 0.125], ["O", "48f", 0.4179, 0.125, 0.125]], "relaxed_in": "r²SCAN", "starting_structure": "a calculated one from the Materials Project"}, "ground_state": {"method": "r²SCAN", "program": "our DFT code", "energy_above_hull_meV_per_atom": 19, "magnetic_order": "none"}, "notes_on_the_results": {"notes": ["The remaining notes are on the crystal's structure and ground state.", "The crystal lies 19 meV per atom above another structure of this formula, one built by analogy with a form of Tb₂Ti₂O₇, in space group P2_1."]}, "run_times": {"this_property": ["Our DFT code, r²SCAN single point with Bader charges (22 atoms, 6×6×6 k-mesh): 29 s on 4 vCPUs (Intel Xeon)."]}}